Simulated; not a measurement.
{"formula": "C8H12MnN2O4S", "space_group": "Pmc2_1", "property": "Bader charges", "method": {"name": "r²SCAN+rVV10, with Bader's analysis of the density", "program": "our DFT code", "known_error": "In our tests on over 100 crystals, our DFT code's and VASP's mean charges of an element differed by 0.01 e in the median, and by about 0.3 e at most, in perchlorates, where our DFT code's match a calculation with all the electrons."}, "notes": ["Sites are numbered by element in the order of the structure's list, and are given only where an element's atoms differ by 0.05 e or more.", "A Bader charge is not an oxidation state: in a salt it's usually smaller, and in an alloy it also counts how the atoms share the space.", "Our own script averages the atoms' charges, and gives any maximum of the density on a bond between two like atoms of a non-metal or metalloid to those atoms.", "The remaining notes are on the crystal's structure and ground state.", "Without a U, the gap in r²SCAN+rVV10 of a compound with moments on an open d shell can be several times too narrow.", "r²SCAN+rVV10 can choose the wrong magnetic order, or give one to a crystal that really has none."], "values": {"mean_charges_e": {"N": -1.17, "H": 0.17, "Mn": 1.54, "C": 0.05, "O": -1.43, "S": 4.05}, "charges_of_unlike_sites_e": {"H1": 0.05, "H2": 0.06, "H3": 0.05, "H4": 0.05, "H5": 0.04, "H6": 0.4, "H7": 0.44, "C1": -0.05, "C2": -0.04, "C3": -0.04, "C4": -0.06, "C5": 0.36}, "mean_basin_volumes_Å3": {"N": 12.6, "H": 5.9, "Mn": 10.4, "C": 10.5, "O": 15.5, "S": 3.5}}, "structure": {"cell": {"a": 10.991, "b": 4.852, "c": 9.663}, "sites": [["N", "4c", 0.3374, 0.0652, 0], ["H", "2a", 0, 0.1215, 0.3566], ["H", "2a", 0, 0.3897, 0.7108], ["H", "4c", 0.1951, 0.4271, 0.1248], ["H", "4c", 0.2122, 0.1989, 0.4053], ["H", "4c", 0.2405, 0.111, 0.8181], ["H", "4c", 0.326, -0.0134, 0.6012], ["H", "4c", 0.3607, 0.2685, 0.0009], ["Mn", "2b", 0.5, 0.1445, 0.4194], ["C", "2a", 0, 0.0424, 0.9333], ["C", "2a", 0, 0.451, 0.1319], ["C", "4c", 0.1107, 0.143, 0.9818], ["C", "4c", 0.1102, 0.349, 0.0825], ["C", "4c", 0.2253, 0.0223, 0.9209], ["O", "2b", 0.5, 0.1188, 0.7422], ["O", "2b", 0.5, 0.4709, 0.5696], ["O", "4c", 0.3911, 0.4503, 0.2855], ["S", "2b", 0.5, 0.4218, 0.7218]], "relaxed_in": "r²SCAN+rVV10", "starting_structure": "a measured one from the Crystallography Open Database"}, "ground_state": {"method": "r²SCAN+rVV10", "program": "our DFT code", "energy_above_hull_meV_per_atom": 146, "magnetic_order": "antiferromagnetic"}, "run_times": {"this_property": ["Our DFT code, r²SCAN+rVV10 single point with Bader charges (112 atoms, 36 k-points, spin-polarised): 2.7 min on 16 vCPUs (AMD EPYC)."]}}